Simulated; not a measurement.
{"material": "bilayer GeBi₂Se₄", "family": "van der Waals bilayers", "design": {"layer": "GeBi2Se4"}, "joint": "bilayer GeBi₂Se₄", "method": "Two layers in vacuum, at 0 K, with their atoms and lattice relaxed in r²SCAN+rVV10 (PAW, 500 eV, and 700 eV for the lattice). They are also pressed up to 1.2 Å closer and relaxed again, and the lower minimum is kept. Stiffnesses are those between the layers' centres of mass, with each plane of atoms free to move as a whole, and that for shear is the mean of two directions. The parted layers keep the joint's lattice. Where a crystal has two unlike gaps that alternate, only one is calculated. Band gaps are found on a k-mesh, where any spin–orbit shift is r²SCAN's, and any shift to HSE06 is interpolated from a mesh that may be coarser. Energies and forces have no spin–orbit coupling or dipole correction. No other stacking, magnetic order or charge-density wave is sought.", "check_against_measurements": {"summary": "Against the shear modes of few-layer graphene, hBN and 18 stacks of chalcogenides, measured by Raman scattering or pump and probe, the mean shear stiffness was 38% off in a change between two of them, and it met the check's bar only without Bi₂Te₃ (Zhao et al., 2014), which had been set aside beforehand. It was too low in every case, and by 26 to 62% in the tellurides, among them MnBi₂Te₄ (Bartram et al., 2022), the only magnet or ternary, and one crystal's softer direction was threefold off (Froehlicher et al., 2017). Against breathing modes the normal stiffness was too low in 17 of 20 crystals, and most of its error is from Bi₂Te₃ and MnBi₂Te₄, whose measurements others contradict. The gap was 0.15 Å wider on average than 26 bulk crystals' (Crystallography Open Database), or 0.08 Å without the four whose outermost atoms are pnictogens. The work of separation missed its bar, and at 0.19 J/m² off in a change did no better than predicting none.", "properties": {"shear stiffness": {"bar": "met", "least_change_taken_as_resolved": "40%"}, "normal stiffness": {"bar": "missed, with an error in a change of 76% on all 20 crystals, against a bar of 28%, and 104% for predicting no change", "least_change_taken_as_resolved": "80%"}, "gap between the layers": {"bar": "missed, with an error in a change of 0.33 Å, against a bar of 0.15, and 0.64 for predicting no change", "least_change_taken_as_resolved": "0.35 Å"}}, "failed": {"work of separation": "an error in a change of 0.19 J/m², against a bar of 0.10 and 0.19 for predicting no change"}}, "start": "The layers began as they lie in a library's structure of the crystal, which a learned potential had relaxed. The library doesn't list that structure as measured. Their gap began at 3.14 Å. Once relaxed, they were pressed 1.2 Å closer and relaxed again, which led to the same energy, within 0.002 J/m².", "spins": "The calculation has no spin polarisation.", "k_mesh": [15, 15], "values": {"normal_stiffness_GPa_per_nm": 36.9, "breathing_mode_per_cm": 14.9, "breathing_mode_share_of_rigid_motion": 0.98, "shear_stiffness_GPa_per_nm": 9.8, "shear_modes_per_cm": [7.5, 7.5], "gap_between_outermost_nuclei_angstrom": 2.832, "nearest_atoms": "Se–Se", "nearest_distance_angstrom": 3.69, "work_of_separation_J_per_m2": 0.303, "rigid_pull_angstrom_and_J_per_m2": [[-0.355, 0.0372], [-0.175, 0.0078], [0.005, 0.0], [0.185, 0.0065], [0.365, 0.0219], [0.545, 0.0421], [0.725, 0.0646], [0.905, 0.0875], [1.085, 0.1095]], "one_layer_as_it_lies_in_the_joint": {"method": "HSE06 plus r²SCAN's spin–orbit shift", "band_gap_eV": 0.84}, "bilayer": {"method": "HSE06 plus r²SCAN's spin–orbit shift", "band_gap_eV": 0.56}}, "structure_before_relaxing": {"lattice_angstrom": [[4.1426, 0.0, 0.0], [-2.0713, 3.5876, 0.0], [0.0, 0.0, 37.8]], "symbols": ["Bi", "Se", "Se", "Ge", "Se", "Bi", "Se", "Bi", "Se", "Se", "Ge", "Se", "Bi", "Se"], "positions_angstrom": [[0.0, 0.0, 8.669], [0.0, 2.392, 7.08], [2.071, 1.196, 10.65], [0.0, 2.392, 12.205], [0.0, 0.0, 13.76], [2.071, 1.196, 15.742], [0.0, 2.392, 17.33], [2.071, 1.196, 22.058], [0.0, 0.0, 20.47], [0.0, 2.392, 24.04], [0.0, 0.0, 25.595], [2.071, 1.196, 27.15], [0.0, 2.392, 29.131], [0.0, 0.0, 30.72]], "layer": [0, 0, 0, 0, 0, 0, 0, 1, 1, 1, 1, 1, 1, 1]}, "structure": {"lattice_angstrom": [[4.0851, 0.0, 0.0], [-2.0426, 3.5378, 0.0], [0.0, 0.0, 37.8]], "symbols": ["Bi", "Se", "Se", "Ge", "Se", "Bi", "Se", "Bi", "Se", "Se", "Ge", "Se", "Bi", "Se"], "positions_angstrom": [[0.0, 0.0, 8.806], [0.0, 2.359, 7.23], [2.043, 1.179, 10.792], [0.0, 2.359, 12.353], [0.0, 0.0, 13.913], [2.043, 1.179, 15.898], [0.0, 2.359, 17.481], [2.043, 1.179, 21.897], [0.0, 0.0, 20.314], [0.0, 2.359, 23.882], [0.0, 0.0, 25.442], [2.043, 1.179, 27.003], [0.0, 2.359, 28.989], [0.0, 0.0, 30.565]], "layer": [0, 0, 0, 0, 0, 0, 0, 1, 1, 1, 1, 1, 1, 1]}, "run_times": ["r²SCAN+rVV10 relaxation of the lattice in the DFT code, 2 runs (14 atoms): 113 to 147 s each on 16 vCPUs (AMD EPYC, Intel Xeon).", "r²SCAN+rVV10 relaxation, 3 runs (7 to 14 atoms): 23 to 39 s each on 16 vCPUs (AMD EPYC).", "r²SCAN+rVV10 single points, 9 runs (14 atoms): 123 to 734 s each on 16 vCPUs (AMD EPYC, Intel Xeon).", "r²SCAN+rVV10 band edges, 4 runs (7 to 14 atoms): 8 to 19 s each on 16 vCPUs (AMD EPYC).", "r²SCAN spin–orbit band edges (7 atoms): 55 s on 16 vCPUs (AMD EPYC).", "HSE06 band edges, 2 runs (7 to 14 atoms): 25 to 66 s each on 16 vCPUs (AMD EPYC).", "r²SCAN spin–orbit band edges (14 atoms): 64 s on 60 vCPUs (AMD EPYC)."]}